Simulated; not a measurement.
{"formula": "Cr2V4O13", "space_group": "P2_1/c", "property": "magnetic ground state among collinear orders", "method": {"name": "r²SCAN+U (U = 1 eV on Cr and 1 eV on V)", "program": "dft", "known_error": "On oxides and halides with a U in our tests, it told rightly whether a magnet has a net moment or is an antiferromagnet in 158 of 184, missed measured ordered moments by 0.3 μB on average, and gave an order to 10 of 11 that really have none. Its competing phases and elements may have used any of our builds. Put on one zero, their energies agreed within 0.13 meV per atom in nine of ten, but about one magnetic run in fifty ended in another state."}, "notes": ["The moments are spins alone, and a site's is that within a sphere whose radius is about 0.4 of its atom's shortest bond.", "A label such as Cr1 counts that element's sites, in the structure's order.", "In our tests on oxides, the gap in r²SCAN with a U missed measured ones by 0.5 eV on average, and was about as often too wide as too narrow."], "caution": "Some of these results are doubtful; see the notes after them.", "values": {"magnetic_order": "antiferromagnetic", "kind_of_order_is_decided_in_this_method": true, "net_moment_μB_per_formula_unit": 0.0, "site_moments_μB": {"Cr1": [2.35, -2.35], "Cr2": [2.33, -2.33], "V1": [0.1, -0.1], "V2": [0.06, -0.06], "V3": [0.06, -0.06], "V4": [0.09, -0.09]}, "list_of_orders": [{"order": "the ground state's order (spins opposed in none of the Cr2–Cr2 pairs at 3.06 Å, none of the Cr1–Cr1 pairs at 3.08 Å, none of the Cr1–Cr2 pairs at 4.80 Å and all at 6.77 Å)", "energy_meV_per_magnetic_atom": -0.8}, {"order": "parallel spins", "energy_meV_per_magnetic_atom": 0}, {"order": "spins opposed in none of the Cr2–Cr2 pairs at 3.06 Å, none of the Cr1–Cr1 pairs at 3.08 Å, half of the Cr1–Cr2 pairs at 4.80 Å and half at 6.77 Å", "energy_meV_per_magnetic_atom": 0.7}, {"order": "spins opposed in all of the Cr2–Cr2 pairs at 3.06 Å, none of the Cr1–Cr1 pairs at 3.08 Å, none of the Cr1–Cr2 pairs at 4.80 Å and all at 6.77 Å", "energy_meV_per_magnetic_atom": 1.3}]}, "structure": {"cell": {"a": 8.292, "b": 9.323, "c": 14.516, "beta": 102.6}, "sites": [["Cr", "4e", 0.1896, 0.0012, 0.0156], ["Cr", "4e", 0.3127, 0.5012, 0.9921], ["V", "4e", 0.0347, 0.2106, 0.5936], ["V", "4e", 0.2464, 0.2231, 0.8293], ["V", "4e", 0.3585, 0.7388, 0.6746], ["V", "4e", 0.4575, 0.7067, 0.4081], ["O", "4e", 0.0067, 0.1144, 0.0472], ["O", "4e", 0.1131, 0.2244, 0.7171], ["O", "4e", 0.1501, 0.634, 0.9261], ["O", "4e", 0.1585, 0.1159, 0.5414], ["O", "4e", 0.1772, 0.1123, 0.9007], ["O", "4e", 0.2164, 0.6172, 0.6292], ["O", "4e", 0.2743, 0.1146, 0.3769], ["O", "4e", 0.3444, 0.6169, 0.1068], ["O", "4e", 0.3551, 0.616, 0.4751], ["O", "4e", 0.3423, 0.7103, 0.2895], ["O", "4e", 0.3574, 0.1325, 0.0855], ["O", "4e", 0.4436, 0.1615, 0.8168], ["O", "4e", 0.4897, 0.6163, 0.9514]], "relaxed_in": "r²SCAN+U (U = 1 eV on Cr and 1 eV on V)", "starting_structure": "a calculated one from the Materials Project"}, "ground_state": {"method": "r²SCAN+U", "program": "dft", "energy_above_hull_meV_per_atom": 0}, "notes_on_the_results": {"notes": ["By their coarse meshes of k-points, the list's energies can be several meV off.", "Spins are parallel out to 6.26 Å, and opposed in all of the Cr1–Cr2 pairs at 6.77 Å and in all at 7.43 Å. The spins form alternating (001) layers, 7.1 Å apart.", "This is the lowest state found from 47 collinear starts. The list's distances and energies, per Cr, are from rougher runs with fewer k-points, on the structure relaxed from parallel spins. With the full k-points, and relaxed only where that promised a gain, this state lies 0.8 meV per Cr below parallel spins. Relaxing this order promised next to no gain, so its structure is the one to which the parallel start relaxed. The list leaves out further states, from +1.5 up."]}}